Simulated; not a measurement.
{"formula": "Zn2SnSiP4", "space_group": "I-4", "property": "piezoelectric response", "method": {"name": "r²SCAN, from the Berry phases and stresses of strained cells, the Born charges and the vibrations at Γ, at 0 K", "program": "dft", "known_error": "In our tests of r²SCAN on three crystals like wurtzite, d₃₃ was 2 to 20% from the measured one, and a soft crystal's coefficients, or those whose electrons' and atoms' parts largely cancel, can be much further off."}, "notes": ["The coefficients are the independent ones of one domain, in Voigt's notation, with x along a and y in the plane of a and b. e is for a held strain, and d for a free crystal.", "The values leave out spin–orbit coupling.", "The remaining notes are on the crystal's structure and ground state.", "The gap in r²SCAN is typically 20 to 30% too narrow, by our tests."], "caution": "Some of these results are doubtful; see the notes after them.", "structure": {"cell": {"a": 5.512, "c": 10.9}, "sites": [["Zn", "2a", 0, 0, 0], ["Zn", "2c", 0, 0.5, 0.25], ["Sn", "2b", 0, 0, 0.5], ["Si", "2d", 0, 0.5, 0.75], ["P", "8g", 0.2284, 0.2482, 0.8667]], "relaxed_in": "r²SCAN", "starting_structure": "a calculated one from the Open Quantum Materials Database"}, "values": {"largest_longitudinal_e_C_per_m2": 0.02, "largest_longitudinal_d_pC_per_N": 0.2, "largest_shear_d_pC_per_N": 1.0, "size_of_hydrostatic_d_pC_per_N": 0.0, "largest_longitudinal_g_mV_m_per_N": 2.3, "largest_thickness_coupling_k2_percent": 0.0, "largest_shear_thickness_coupling_k2_percent": 0.0, "largest_clamped_film_e31f_C_per_m2": 0.04, "largest_harvesting_figure_GPa": 0.0, "e_C_per_m2": {"e14": -0.01, "e15": -0.01, "e31": -0.03, "e36": 0.03}, "d_pC_per_N": {"d14": -0.1, "d15": -0.2, "d31": -0.5, "d36": 0.4}, "elastic_constants_GPa": {"C11": 128, "C12": 57.4, "C13": 61.0, "C33": 128, "C44": 65.1, "C66": 63.3, "C16": -0.9}}, "ground_state": {"method": "r²SCAN", "program": "dft", "energy_above_hull_meV_per_atom": 9, "magnetic_order": "none"}, "notes_on_the_results": {"notes": ["The longitudinal e is largest in size along (x, y, z) = (0.13, 0.81, 0.58), at +0.02 C/m². Of that, +0.22 comes from the electrons with the atoms held, and −0.20 from the atoms' shifts.", "A plate's most nearly longitudinal thickness vibration has a coupling k² of under 0.1%, however the plate is cut. A shear thickness vibration's k² is under 0.1% in any cut.", "In a film that its substrate holds in the plane, the transverse coefficient e₃₁,f, which is the charge on its faces for a stretch in the plane, is up to 0.04 C/m² in size, with the film's normal along c. The harvesting figure e₃₁,f²/ε is under 0.1 GPa.", "In size, the largest longitudinal d is 0.2 pC/N, along (x, y, z) = (0.08, 0.81, 0.58). The largest voltage coefficient g of a plate with electrodes on its faces, which is d over the free crystal's permittivity, both along its normal, is 2.3 mV m/N, along (x, y, z) = (0.08, 0.81, 0.58). The largest shear coefficient of any cut is 1.0 pC/N in size, with the field along c, and the shear in the plane normal to the field. The crystal isn't polar, so an equal pressure on all sides gives no polarisation.", "No total e here reaches 0.1 C/m², and two programs' values can differ by 0.02 C/m², so e and the figures that follow from it are rough."]}, "run_times": {"this_property": ["r²SCAN DFPT Γ-point phonons, permittivity and Born charges with their ground state (8 atoms, 5×5×5 k-mesh, further k-points of its own for the field's response): 18 s on 16 vCPUs (AMD EPYC).", "r²SCAN single point with Berry-phase polarisation, 5 runs (8 atoms, 6×6×6 k-mesh): 25 to 54 s each on 4 vCPUs (AMD EPYC), summing to 3.3 min.", "Together these used 18 vCPU-minutes."]}}